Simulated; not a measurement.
{"formula": "SrPdAgSi2", "space_group": "I-4m2", "property": "plasma frequency and Fermi velocity", "method": {"name": "r²SCAN", "program": "The DFT code and BoltzTraP2 26.3.1", "known_error": "In our tests on 28 metals, its plasma frequencies missed the measured ones by 13% in the median and were mostly too high, most of all in the magnets Fe and FeSn, at 1.7 and 2.6 times the measured."}, "notes": ["BoltzTraP2 interpolated the bands from 180 irreducible k-points. The sums over the Fermi surface are at 300 K, without spin–orbit coupling. The plasma frequency is Drude's, unscreened. All electrons are taken to have one mean free path λ, which isn't calculated. Correlations that make electrons heavier are left out."], "structure": {"cell": {"a": 4.366, "c": 10.071}, "sites": [["Sr", "2a", 0, 0, 0], ["Pd", "2c", 0, 0.5, 0.25], ["Ag", "2d", 0, 0.5, 0.75], ["Si", "4e", 0, 0, 0.3816]], "relaxed_in": "r²SCAN", "starting_structure": "a calculated one from the Open Quantum Materials Database"}, "values": {"plasma_frequency_eV": 5.32, "rms_fermi_velocity_1e5_m_per_s": 7.19, "resistivity_times_mean_free_path_1e-16_ohm_m2": 13.0, "lowest_plasma_frequency_eV": 4.86, "highest_plasma_frequency_eV": 6.13, "resistivity_times_mean_free_path_along_best_axis_1e-16_ohm_m2": 10.1, "resistivity_times_mean_free_path_along_worst_axis_1e-16_ohm_m2": 15.2}, "ground_state": {"method": "r²SCAN", "program": "dft", "energy_above_hull_meV_per_atom": 33, "magnetic_order": "none"}, "notes_on_the_results": {"notes": ["The plasma frequency is 4.86 eV in the ab plane and 6.13 along c, with a root mean square of 5.32. On their own k-mesh, these sums have 0.40 states per eV and atom at the Fermi level.", "The resistivity times λ is 15.2 × 10⁻¹⁶ Ω m² in the ab plane and 10.1 along c, with a harmonic mean of 13.0."]}, "run_times": {"this_property": ["r²SCAN single point with band energies, 3 runs (5 atoms, 512 k-points): from 8 s (bands at 89 k-points) to 29 s (bands at 320 k-points) on 4 vCPUs (AMD EPYC), summing to 49 s.", "BoltzTraP2, band interpolation and Boltzmann transport, 2 runs (5 atoms): 9 s (3 bands, 89 irreducible k-points) and 10 s (4 bands, 180 irreducible k-points) on 4 vCPUs (AMD EPYC).", "Together these used 4.5 vCPU-minutes."]}}